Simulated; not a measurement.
{"formula": "BaCaAs2", "space_group": "P-62m", "property": "Seebeck coefficient against doping and temperature", "of": {"carriers": "holes"}, "method": {"name": "Boltzmann equation at a constant relaxation time, on r²SCAN's bands with spin–orbit coupling and without rVV10", "program": "The DFT code and BoltzTraP2 26.3.1", "known_error": "In our tests on 18 doped crystals with gaps under 1 eV in r²SCAN, it missed 76 measured coefficients by 24 μV/K in the median, and nine in ten by under 100."}, "notes": ["BoltzTraP2 interpolated the bands from 233 k-points that symmetry leaves distinct, and misses further points near the edges by about 1 meV.", "The undoped values hang on the gap, and the coefficient above all on the assumption that electrons and holes have the same relaxation time.", "Each mass is that of one parabolic band with as many holes and the same conductivity or Seebeck coefficient. Those are of the holes alone, and count the undoped crystal's own among them.", "The values without an axis are for grains of all orientations side by side.", "While one sign of carrier conducts, the coefficient depends on how the relaxation time changes with energy, and not on its length. The second set of values has scattering in proportion to the density of states, which in doped crystals missed measurements by more, nearly always falling short, and sometimes had the wrong sign.", "Doping only moves the Fermi level in the static crystal's bands, which is crude at 10²¹ per cm³. Phonon drag and polarons are left out, and whether the crystal can be so doped or so heated isn't calculated."], "caution": "Some of these results are doubtful; see the notes after them.", "structure": {"cell": {"a": 8.212, "c": 6.367}, "sites": [["Ba", "3f", 0.3598, 0, 0], ["Ca", "3g", 0.6858, 0, 0.5], ["As", "2e", 0, 0, 0.2081], ["As", "4h", "1/3", "2/3", 0.3069]], "relaxed_in": "r²SCAN+rVV10", "starting_structure": "a calculated one from the Open Quantum Materials Database"}, "values": {"net_doping_per_cm3": [1e+18, 1e+19, 1e+20, 1e+21], "seebeck_coefficient_microvolt_per_K": {"300 K": [-12, 237, 98, 45], "600 K": [-181, -97, 160, 77], "900 K": [-169, -156, 13, 102]}, "seebeck_coefficient_with_scattering_by_density_of_states_microvolt_per_K": {"300 K": [114, 188, 46, -31], "600 K": [-99, -29, 83, -22], "900 K": [-167, -156, -39, -5]}, "seebeck_coefficient_by_axis_microvolt_per_K": {"a": {"300 K": [360, 249, 98, 42], "600 K": [286, 281, 183, 75], "900 K": [272, 270, 231, 104]}, "c": {"300 K": [-192, 224, 97, 48], "600 K": [-277, -222, 135, 80], "900 K": [-236, -231, -102, 99]}}, "conductivity_over_relaxation_time_1e18_per_ohm_m_s": {"300 K": [0.1, 0.41, 3.6, 22], "600 K": [1.6, 1.4, 3.2, 19], "900 K": [5.1, 4.9, 4.3, 15]}, "conductivity_over_relaxation_time_by_axis_1e18_per_ohm_m_s": {"a": {"300 K": [0.05, 0.32, 2.9, 18], "600 K": [0.4, 0.53, 2.5, 15], "900 K": [1.0, 1.1, 2.2, 12]}, "c": {"300 K": [0.21, 0.58, 5.0, 31], "600 K": [3.9, 3.2, 4.7, 27], "900 K": [13, 12, 8.4, 22]}}, "undoped_seebeck_coefficient_microvolt_per_K": {"300 K": -238, "600 K": -189, "900 K": -171}, "undoped_seebeck_coefficient_with_scattering_by_density_of_states_microvolt_per_K": {"300 K": -64, "600 K": -107, "900 K": -168}, "undoped_seebeck_coefficient_by_axis_microvolt_per_K": {"a": {"300 K": 317, "600 K": 285, "900 K": 272}, "c": {"300 K": -370, "600 K": -280, "900 K": -237}}, "undoped_conductivity_over_relaxation_time_1e18_per_ohm_m_s": {"300 K": 0.11, "600 K": 1.6, "900 K": 5.1}, "undoped_conductivity_over_relaxation_time_by_axis_1e18_per_ohm_m_s": {"a": {"300 K": 0.032, "600 K": 0.39, "900 K": 0.99}, "c": {"300 K": 0.27, "600 K": 4.0, "900 K": 13}}, "undoped_carriers_of_each_sign_per_cm3": {"300 K": 8.1e+17, "600 K": 1.3e+19, "900 K": 4.8e+19}, "fermi_level_below_the_valence_band_top_eV": {"300 K": [-0.06, 0.0, 0.1, 0.31], "600 K": [-0.06, -0.04, 0.07, 0.28], "900 K": [-0.07, -0.06, 0.01, 0.23]}, "conductivity_mass_in_electron_masses": {"300 K": [0.7, 0.71, 0.79, 1.3], "600 K": [0.83, 0.84, 0.91, 1.5], "900 K": [1.2, 1.2, 1.2, 1.9]}, "seebeck_mass_in_electron_masses": {"300 K": [0.68, 0.68, 0.75, 1.5], "600 K": [0.82, 0.82, 0.9, 1.3], "900 K": [1.0, 1.0, 1.1, 1.3]}, "highest_power_factor_over_relaxation_time_1e10_W_per_m_K2_s": {"300 K": 4.4, "600 K": 13, "900 K": 16}, "doping_at_that_power_factor_per_cm3": {"300 K": 1e+21, "600 K": 5e+20, "900 K": 7e+20}, "seebeck_coefficient_at_that_power_factor_microvolt_per_K": {"300 K": 45, "600 K": 107, "900 K": 115}, "with_a_coefficient_of_at_least_100_microvolt_per_K": {"highest_power_factor_over_relaxation_time_1e10_W_per_m_K2_s": {"300 K": 3.4}, "doping_at_that_power_factor_per_cm3": {"300 K": 7e+19}, "seebeck_coefficient_at_that_power_factor_microvolt_per_K": {"300 K": 118}}, "gap_of_these_bands_eV": 0.16}, "ground_state": {"method": "r²SCAN+rVV10", "program": "dft", "energy_above_hull_meV_per_atom": 36, "magnetic_order": "none"}, "notes_on_the_results": {"notes": ["The undoped crystal's own electrons and holes change the coefficient by 10 μV/K or more up to 10¹⁹ per cm³ at 300 K, up to 10²⁰ at 600 K and up to 10²⁰ at 900 K, and the second set's often at heavier doping and lower temperature too. Those values, of which some even have their sign reversed, hang on the gap, and on giving electrons and holes the same relaxation time. r²SCAN usually makes a gap too narrow. HSE06 gives these bands a gap of 0.46 eV.", "The bands have a gap of 0.16 eV, against a gap of 0.24 eV without spin–orbit coupling.", "Within 0.3 eV of their top, the valence bands have maxima at Γ (one valley) and at Γ (one valley, 0.17 eV lower).", "The highest power factor is sought among the dopings of 10¹⁷ to 10²¹ per cm³ that give the coefficient the carriers' own sign, and leave the Fermi level within 0.5 eV of the gap. At 300 K it is still rising at one of those limits. At 300 K its coefficient is under 100 μV/K in size, so the carriers' own conduction of heat would leave a poor thermoelectric.", "The remaining notes are on the crystal's structure and ground state.", "Another structure of this formula, one from OQMD in space group P-6m2, lies 34 meV per atom below the crystal.", "In r²SCAN+rVV10, a gap as narrow as this crystal's is often half the real one, or less."]}, "run_times": {"this_property": ["r²SCAN single point, 2 runs (12 atoms): 10 s (36 k-points) and 20 s (150 k-points) on 4 vCPUs (AMD EPYC).", "r²SCAN single point with band energies (12 atoms, 80 k-points, bands at 64 k-points): 15 s on 16 vCPUs (AMD EPYC).", "r²SCAN single point with band energies (12 atoms, 80 k-points, bands at 21 k-points): 28 s on 4 vCPUs (AMD EPYC).", "r²SCAN+SOC single point with band energies, 4 runs (12 atoms, 80 k-points): from 49 s (bands at 20 k-points) to 89 s (bands at 84 k-points) on 16 vCPUs (Intel Xeon), summing to 5.0 min.", "BoltzTraP2, band interpolation and Boltzmann transport (12 atoms, 18 bands, 233 irreducible k-points): 9 s on 4 vCPUs (Intel Xeon).", "BoltzTraP2, band interpolation and search for valleys (12 atoms, 18 bands, 233 irreducible k-points): 7 s on 4 vCPUs (Intel Xeon).", "Together these used 88 vCPU-minutes."]}}